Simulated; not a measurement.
{"material": "amorphous SiO₂/largely crystalline HfO₂ with an oxide layer of 75% Zr and 25% Gd", "family": "dipole layers between amorphous silica and largely crystalline hafnia", "design": {"dopant": "Gd", "codopant": "Zr", "share": 75}, "added_cations_1e14_per_cm2": {"Gd": 1.81, "Zr": 5.44}, "method": "Learned potentials made this structure. NEP89 quenched the two films, and PET-MAD relaxed them, and then, with every mass set to 25 u, melted the middle of the stack at 5000 K, held it at 3200 K for 4.5 ps, cooled it to 1400 K in 9 ps and then to 100 K, and relaxed it. r²SCAN in VASP at 420 eV (PAW, Γ point, dipole correction) then relaxed it for up to 12 steps, towards 0.12 eV/Å. Atoms tagged 0 stayed where the potentials put them, and those tagged 2 moved as one body. A threshold shift is the vacuum step of a blank, which is the same stack with a layer of HfO₂, less this stack's. The learned potential is poor for open 4f shells, so it melted Y in place of Gd, and only the DFT relaxation tells the two apart. There Gd is trivalent, with its 4f electrons held in the core, so their levels are left out of the gap. Our DFT code has no PAW file of Eu, Gd or Yb with 4f in the core, so VASP calculated these cells. The undoped ones are our DFT code's.", "check_against_measurements": "This method missed its check: for six elements, differences between mean shifts were 0.32 V off, where 0.25 was allowed and predicting no change gives 0.44. That supports a large change's direction, and not its size. The other quantities are unchecked. Measured with Gd alone, in other stacks: about −0.35 V from a cap of unknown dose, though +0.11 V without the gate's silicon overlayer (Caraveo-Frescas et al., Applied Physics Letters, 2012). No measured shift was compared for Zr.", "limits": "There is no silicon channel, gate metal or fixed charge, and the layer was put at the interface by hand. The potentials have no explicit long-range electrostatics. PET-MAD's energies favour large dipoles more than r²SCAN's do, so it probably exaggerates differences between layers. The slab's free faces can set its gap. The melt's height is fixed by an assumed volume for each oxide, which the added thickness mostly repeats.", "note": "This is one small glass. Its step scatters from glass to glass by 0.6 to 1.2 V, depending on the layer, so only the mean of many is a prediction. A state's shares are of its weight inside VASP's PAW spheres, and another division would give other shares.", "zero_of_the_shifts": "The blank only adds HfO₂ to HfO₂, which should shift nothing, yet its vacuum step lies 0.26 ± 0.05 V from that of the stack with no layer, for an unknown cause. So the zero of these shifts is unsure by about that much, and those from the blank were mostly more negative than the measured ones. This layer's mean shift is negative from the blank and positive from the stack with no layer, so the calculation doesn't show which way it moves a threshold.", "threshold_shift_of_all_cells_V": {"mean": -0.094, "standard_error": 0.072, "cells": 128, "mean_from_the_stack_with_no_layer": 0.171}, "r2SCAN": {"vacuum_step_hafnia_less_silica_eV": -0.725, "slab_gap_eV": 4.115, "highest_filled_state_shares": {"O": 0.95, "Si": 0.0, "Hf": 0.05, "Zr": 0.0, "Gd": 0.0}, "lowest_empty_state_shares": {"O": 0.1, "Si": 0.01, "Hf": 0.04, "Zr": 0.8, "Gd": 0.05}, "threshold_shift_V": -0.57, "largest_force_left_eV_per_angstrom": 0.067, "dopants": {"Gd": {"effective_coordination_number": 4.8, "oxygen_bond_angstrom": 2.258, "share_of_its_oxygens_on_Si": 0.33, "share_of_its_oxygens_on_Hf": 0.33}, "Zr": {"effective_coordination_number": 4.82, "oxygen_bond_angstrom": 2.059, "share_of_its_oxygens_on_Si": 0.5, "share_of_its_oxygens_on_Hf": 0.38}}, "Si_O_Si_bridges": 42, "oxygens_on_one_Si": 12, "O_O_bonds": 0}, "structure_from_the_learned_potentials": {"cell_angstrom": [10.5, 10.5, 29.0], "elements": "O O Si O O O O Si O O O Si O O O Si O Si Si O O O O O O O Si O Si Si O O O Si O O Si O Si O Si O O O O Si O O Si O Si O O O O Si O O Si O O Si Si O O Si Si O Si Si O O O O Hf O O O O O O O O O Hf Hf O Hf Hf O O Hf O Hf O O O Hf O Hf Hf O O O O O O Hf Hf O O O Hf Hf O O Hf O Hf O O Hf O O O Hf O O O O Hf Hf O Hf O O O Hf O O O O Hf Hf O Zr O Zr O O O O O Zr O O O Gd Zr O Zr O Zr Gd O O O", "tags": "10001001100001100100101100100110101011111001100111110011100001001111001122121112221222121112211211212121222122111212121122221221111222112111212111111111111111111111111", "positions_angstrom": [[6.371, 9.078, 9.872], [10.329, 9.98, 5.439], [3.38, 1.358, 6.142], [6.757, 5.049, 8.336], [0.781, 9.285, 9.903], [6.169, 8.656, 5.639], [4.841, 9.188, 7.821], [7.295, 9.288, 14.615], [4.722, 7.532, 12.327], [3.032, 5.545, 5.214], [8.821, 7.913, 5.515], [7.364, 7.682, 6.182], [7.902, 3.769, 6.367], [8.32, 7.696, 10.612], [3.231, 1.832, 10.35], [0.332, 0.782, 6.257], [10.494, 8.426, 7.547], [4.259, 2.073, 9.088], [10.331, 9.633, 8.636], [9.469, 2.91, 8.363], [9.63, 6.702, 12.674], [4.723, 3.605, 8.963], [4.711, 5.283, 13.046], [5.466, 0.97, 9.263], [10.488, 4.592, 6.659], [1.016, 7.548, 5.248], [10.213, 3.471, 9.698], [3.54, 8.05, 5.876], [9.413, 3.357, 6.802], [4.293, 6.077, 11.598], [4.472, 0.795, 12.295], [0.295, 0.471, 7.861], [0.484, 2.442, 10.63], [10.304, 8.426, 5.917], [2.735, 5.77, 11.435], [1.853, 0.997, 5.822], [0.911, 9.286, 11.52], [5.141, 5.893, 10.266], [7.8, 3.582, 11.636], [4.716, 4.705, 18.513], [3.381, 0.414, 11.186], [9.912, 2.078, 5.935], [6.963, 6.157, 5.879], [6.494, 3.73, 10.737], [0.754, 4.636, 9.132], [3.625, 4.202, 5.98], [1.872, 6.428, 7.379], [1.501, 8.018, 12.29], [7.736, 8.498, 9.279], [3.807, 9.711, 10.203], [5.824, 4.6, 9.558], [9.859, 9.361, 12.063], [3.558, 1.579, 7.749], [3.666, 2.724, 5.29], [2.328, 4.163, 13.702], [5.115, 9.869, 9.243], [5.871, 9.903, 14.178], [4.324, 0.111, 5.675], [2.386, 6.914, 5.896], [5.187, 4.408, 6.347], [7.48, 7.823, 7.782], [8.851, 8.075, 12.13], [4.714, 9.126, 6.22], [2.556, 3.998, 7.203], [7.786, 8.402, 13.296], [9.033, 5.383, 13.545], [4.574, 6.85, 13.822], [1.895, 0.117, 11.847], [6.7, 4.818, 6.724], [1.29, 4.928, 7.615], [10.364, 4.428, 13.38], [8.775, 9.723, 9.049], [6.541, 5.854, 23.722], [1.29, 8.608, 21.961], [3.104, 3.413, 18.43], [1.282, 5.88, 21.77], [5.319, 2.544, 14.404], [1.322, 2.333, 18.168], [8.167, 2.352, 18.176], [4.794, 8.61, 21.95], [4.793, 0.634, 21.764], [6.541, 0.604, 23.717], [1.212, 7.54, 17.747], [3.038, 5.855, 23.716], [10.043, 9.728, 22.259], [8.289, 1.89, 23.354], [2.7, 4.632, 20.07], [8.289, 7.139, 23.352], [1.326, 0.949, 19.711], [3.073, 9.987, 20.122], [10.012, 4.747, 20.023], [4.79, 1.892, 23.348], [4.789, 3.358, 21.959], [4.842, 0.848, 19.639], [6.661, 4.806, 20.091], [10.04, 8.292, 23.786], [8.386, 10.089, 18.082], [8.246, 0.929, 19.679], [6.538, 8.295, 23.773], [5.036, 6.265, 19.639], [4.79, 7.144, 23.343], [8.178, 4.944, 17.996], [6.538, 3.045, 23.783], [4.817, 2.221, 18.058], [1.286, 3.355, 21.958], [10.038, 5.85, 23.722], [8.296, 8.604, 21.961], [10.064, 8.839, 18.395], [10.036, 4.474, 22.252], [10.037, 3.043, 23.779], [5.698, 7.056, 17.784], [6.729, 7.432, 19.974], [8.39, 6.168, 19.654], [3.037, 4.476, 22.252], [10.003, 9.982, 20.103], [3.044, 8.294, 23.773], [3.024, 8.872, 18.351], [10.044, 0.602, 23.73], [9.969, 3.365, 18.36], [3.175, 7.171, 19.446], [3.038, 3.044, 23.778], [3.043, 9.727, 22.248], [8.296, 0.629, 21.774], [4.792, 5.879, 21.766], [6.217, 4.359, 16.394], [1.289, 1.891, 23.35], [3.045, 0.603, 23.715], [1.029, 4.818, 17.865], [10.024, 2.008, 19.881], [6.63, 10.025, 20.063], [6.464, 3.506, 18.43], [6.54, 4.476, 22.253], [8.287, 3.351, 21.959], [1.287, 7.141, 23.35], [3.114, 1.97, 19.913], [6.486, 2.05, 19.967], [8.288, 5.879, 21.77], [1.287, 6.031, 19.487], [0.014, 9.419, 16.066], [4.887, 9.776, 18.24], [1.286, 0.632, 21.77], [1.315, 10.034, 18.281], [6.547, 9.727, 22.248], [6.718, 8.776, 18.345], [9.987, 2.712, 16.337], [9.905, 0.832, 15.531], [8.416, 7.477, 17.967], [1.487, 8.004, 15.774], [8.557, 5.793, 15.013], [0.62, 1.459, 14.212], [3.133, 8.78, 16.363], [10.159, 7.308, 19.791], [7.226, 8.429, 15.967], [1.471, 6.069, 13.028], [9.029, 4.038, 10.68], [3.188, 3.868, 16.319], [3.029, 6.999, 14.282], [1.351, 2.542, 12.526], [6.115, 1.181, 13.324], [5.52, 6.455, 15.033], [4.694, 4.253, 15.079], [7.756, 4.732, 12.798], [7.197, 6.262, 16.432], [1.082, 4.115, 15.593], [0.812, 6.256, 15.022], [7.649, 2.129, 12.331], [8.172, 0.214, 14.677]]}, "structure_after_r2SCAN": {"cell_angstrom": [10.5, 10.5, 29.0], "elements": "O O Si O O O O Si O O O Si O O O Si O Si Si O O O O O O O Si O Si Si O O O Si O O Si O Si O Si O O O O Si O O Si O Si O O O O Si O O Si O O Si Si O O Si Si O Si Si O O O O Hf O O O O O O O O O Hf Hf O Hf Hf O O Hf O Hf O O O Hf O Hf Hf O O O O O O Hf Hf O O O Hf Hf O O Hf O Hf O O Hf O O O Hf O O O O Hf Hf O Hf O O O Hf O O O O Hf Hf O Zr O Zr O O O O O Zr O O O Gd Zr O Zr O Zr Gd O O O", "tags": "10001001100001100100101100100110101011111001100111110011100001001111001122121112221222121112211211212121222122111212121122221221111222112111212111111111111111111111111", "positions_angstrom": [[6.378, 9.106, 9.86], [10.329, 9.98, 5.439], [3.38, 1.358, 6.142], [6.757, 5.049, 8.336], [0.808, 9.286, 9.885], [6.169, 8.656, 5.639], [4.841, 9.188, 7.821], [7.372, 9.422, 14.473], [4.844, 7.743, 12.171], [3.032, 5.545, 5.214], [8.821, 7.913, 5.515], [7.364, 7.682, 6.182], [7.902, 3.769, 6.367], [8.327, 7.689, 10.562], [3.241, 1.864, 10.335], [0.332, 0.782, 6.257], [10.494, 8.426, 7.547], [4.264, 2.08, 9.079], [10.331, 9.633, 8.636], [9.469, 2.91, 8.363], [9.707, 6.736, 12.522], [4.723, 3.605, 8.963], [4.859, 5.504, 12.901], [5.478, 0.985, 9.245], [10.488, 4.592, 6.659], [1.016, 7.548, 5.248], [10.206, 3.498, 9.687], [3.54, 8.05, 5.876], [9.413, 3.357, 6.802], [4.365, 6.294, 11.486], [4.436, 0.908, 12.324], [0.295, 0.471, 7.861], [0.483, 2.483, 10.616], [10.304, 8.426, 5.917], [2.806, 6.02, 11.33], [1.853, 0.997, 5.822], [0.928, 9.367, 11.51], [5.148, 6.006, 10.116], [7.815, 3.624, 11.6], [5.029, 4.998, 18.344], [3.403, 0.461, 11.2], [9.912, 2.078, 5.935], [6.963, 6.157, 5.879], [6.449, 3.885, 10.787], [0.753, 4.658, 9.126], [3.625, 4.202, 5.98], [1.872, 6.428, 7.379], [1.544, 8.196, 12.401], [7.741, 8.507, 9.259], [3.834, 9.749, 10.22], [5.8, 4.646, 9.551], [9.86, 9.42, 11.976], [3.558, 1.579, 7.749], [3.666, 2.724, 5.29], [2.503, 4.336, 13.585], [5.13, 9.878, 9.241], [5.904, 9.917, 14.035], [4.324, 0.111, 5.675], [2.386, 6.914, 5.896], [5.187, 4.408, 6.347], [7.48, 7.823, 7.782], [8.897, 8.106, 12.049], [4.714, 9.126, 6.22], [2.556, 3.998, 7.203], [7.866, 8.444, 13.237], [9.176, 5.438, 13.45], [4.767, 7.087, 13.682], [1.899, 0.196, 11.802], [6.7, 4.818, 6.724], [1.29, 4.928, 7.615], [10.539, 4.54, 13.294], [8.776, 9.737, 9.038], [6.843, 6.202, 23.492], [1.593, 8.956, 21.731], [3.447, 3.715, 18.278], [1.585, 6.228, 21.54], [5.494, 2.702, 14.321], [1.63, 2.727, 18.008], [8.452, 2.683, 18.022], [5.097, 8.958, 21.719], [5.096, 0.982, 21.534], [6.844, 0.952, 23.487], [1.508, 7.881, 17.532], [3.341, 6.203, 23.486], [10.346, 10.076, 22.029], [8.592, 2.239, 23.124], [3.004, 4.986, 19.849], [8.592, 7.488, 23.121], [1.629, 1.281, 19.492], [3.359, 10.312, 19.882], [10.288, 5.075, 19.837], [5.093, 2.24, 23.118], [5.092, 3.706, 21.729], [5.138, 1.14, 19.423], [6.958, 5.141, 19.898], [10.343, 8.64, 23.556], [8.68, 10.431, 17.829], [8.541, 1.237, 19.468], [6.841, 8.643, 23.543], [5.311, 6.585, 19.436], [5.093, 7.492, 23.113], [8.433, 5.26, 17.827], [6.841, 3.393, 23.553], [5.123, 2.514, 17.872], [1.589, 3.703, 21.728], [10.34, 6.198, 23.492], [8.599, 8.952, 21.731], [10.352, 9.151, 18.172], [10.338, 4.822, 22.021], [10.34, 3.391, 23.549], [5.971, 7.34, 17.606], [7.002, 7.754, 19.767], [8.68, 6.505, 19.464], [3.34, 4.824, 22.021], [10.284, 10.307, 19.87], [3.346, 8.642, 23.542], [3.284, 9.206, 18.095], [10.346, 0.95, 23.5], [10.242, 3.68, 18.226], [3.468, 7.504, 19.186], [3.34, 3.392, 23.548], [3.346, 10.075, 22.018], [8.599, 0.977, 21.543], [5.094, 6.228, 21.536], [6.483, 4.607, 16.228], [1.591, 2.239, 23.12], [3.348, 0.951, 23.485], [1.214, 5.188, 17.684], [10.321, 2.314, 19.688], [6.938, 10.346, 19.83], [6.755, 3.806, 18.28], [6.843, 4.824, 22.023], [8.59, 3.699, 21.729], [1.59, 7.49, 23.12], [3.425, 2.28, 19.722], [6.771, 2.354, 19.777], [8.59, 6.227, 21.54], [1.581, 6.379, 19.272], [0.176, 9.653, 15.912], [5.172, 10.061, 18.024], [1.588, 0.981, 21.54], [1.591, 10.386, 18.053], [6.85, 10.075, 22.018], [7.0, 9.078, 18.133], [10.228, 2.881, 16.224], [9.924, 1.019, 15.434], [8.702, 7.799, 17.8], [1.721, 8.292, 15.519], [8.787, 5.955, 14.906], [0.595, 1.505, 14.032], [3.333, 9.145, 16.113], [10.463, 7.63, 19.572], [7.418, 8.677, 15.884], [1.581, 6.18, 12.956], [9.014, 4.097, 10.62], [3.479, 4.17, 16.197], [3.241, 7.175, 14.199], [1.499, 2.636, 12.457], [6.179, 1.256, 13.268], [5.794, 6.698, 14.842], [4.967, 4.476, 14.927], [7.884, 4.687, 12.838], [7.446, 6.511, 16.3], [1.328, 4.323, 15.537], [1.017, 6.47, 14.918], [7.664, 2.126, 12.172], [8.164, 0.392, 14.5]]}, "run_times": ["melt and quench of 2 cells with the learned potential PET-MAD, 64 runs (167 atoms): 2,199 to 8,080 s each on 4 vCPUs (AMD EPYC, Intel Xeon).", "r²SCAN relaxation in VASP, 128 runs (167 atoms): 835 to 5,429 s each on 16 vCPUs (AMD EPYC, Intel Xeon).", "HSE06 single point in VASP, 4 runs (167 atoms): 1,705 to 3,071 s each on 16 vCPUs (AMD EPYC, Intel Xeon)."]}